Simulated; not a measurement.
{"formula": "BaMoO4", "space_group": "I4_1/a", "property": "effective masses", "method": {"name": "r²SCAN without spin–orbit coupling or phonons, as the bare bands' conductivity masses, averaged over each edge's carriers at 300 K", "program": "The DFT code and BoltzTraP2 26.3.1"}, "notes": ["A carrier's mass is the harmonic mean over directions.", "The distance to the next band is the least at one k-point, among the states within 0.1 eV of the edge.", "The remaining notes are on the crystal's structure and ground state.", "In a wide-gap oxide of Ti, V, Nb, Ta, Mo or W, the gap in r²SCAN is typically 0 to 15% below the measured edge of absorption, by our tests."], "caution": "Some of these results are doubtful; see the notes after them.", "values": {"electron_mass_mₑ": 3.3, "electron_masses_by_direction_mₑ": {"in the ab plane": 2.3, "along c": 23}, "electron_density_of_states_mass_mₑ": 4.6, "effective_density_of_conduction_states_at_300_K_per_cm3": 2.5e+20, "conduction_bottom_at": "Γ", "distance_to_the_next_conduction_band_eV": 0.0, "hole_mass_mₑ": 4.5, "hole_masses_by_direction_mₑ": {"in the ab plane": 3.5, "along c": 9.5}, "hole_density_of_states_mass_mₑ": 9.3, "effective_density_of_valence_states_at_300_K_per_cm3": 7.1e+20, "valence_top_at": "Γ", "distance_to_the_next_valence_band_eV": 0.0}, "structure": {"origin_choice": 2, "cell": {"a": 5.615, "c": 12.761}, "sites": [["Ba", "4a", 0, 0.25, 0.125], ["Mo", "4b", 0, 0.25, 0.625], ["O", "16f", 0.1209, 0.0177, 0.7025]], "relaxed_in": "r²SCAN", "starting_structure": "a measured one from the Crystallography Open Database"}, "ground_state": {"method": "r²SCAN", "program": "dft", "energy_above_hull_meV_per_atom": 0, "magnetic_order": "none"}, "notes_on_the_results": {"notes": ["Two bands meet at the valence top.", "The remaining notes are on the crystal's structure and ground state.", "Learned potentials relaxed some other structures of this formula and put them higher, and DFT didn't calculate them, so one may still be lower."], "on_the_method": {"known_error": "We have no test on bands as narrow as its electrons' and holes', whose masses depend strongly on the functional, and whose real carriers often hop as small polarons."}}, "run_times": {"this_property": ["r²SCAN single point with band energies, 2 runs (12 atoms, 4×4×4 k-mesh): 3 s (bands at 1 k-point) and 5 s (bands at 44 k-points) on 4 vCPUs (AMD EPYC).", "r²SCAN single point with band energies, 4 runs (12 atoms, 4×4×4 k-mesh): from 6 s (bands at 275 k-points) to 19 s (bands at 320 k-points) on 16 vCPUs, summing to 44 s.", "BoltzTraP2, band interpolation and Boltzmann transport (12 atoms, 10 bands, 551 irreducible k-points): 10 s on 4 vCPUs (AMD EPYC).", "Together these used 13 vCPU-minutes."]}}